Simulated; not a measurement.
{"formula": "Cs2PbF4", "space_group": "I4/mmm", "property": "orbital make-up of the electronic states", "method": {"name": "r²SCAN, with Löwdin's projections of the states", "program": "our DFT code", "known_error": "In our tests on 61 crystals, our DFT code and VASP agreed within 0.05 eV on a centre and 1 point on a share nine times in ten, but another choice of orbitals often changes a share by 10 to 60% of itself, and typically moves a centre by 0.1 eV, or by 0.3 for an early metal's d and 0.7 for a metal's p."}, "notes": ["Our DFT code projects the states on free atoms' orbitals, made orthogonal by Löwdin's method, and our own script averages over energy, so counts and shares are approximate.", "A shell's centre is the mean energy of the middle 80% of its filled states, over all its element's atoms, and its marks are the means around their 10% and 90% points. Its count includes its share of the bonds, so a formally empty shell has one too.", "What a shell has below the lowest energy that is counted, as in the 2s bands of N, O and F, is left out, so its count can be short.", "Energies are from the valence-band top, and states are counted down to −12 eV, or −17 for Cs 5p and Pb 6s. A shell may have gaps between its marks, so its centre is a mean and needn't be a level. Weight in a distant band can pull a mark far out, and the centre too.", "The shares of the highest filled and the lowest empty state are means over any states that are degenerate with them. Those within 0.3 eV can differ, since a flatter band nearby can outweigh that state.", "The rest of the states lies in shells that aren't named, such as most elements' outer s, or in no orbital, as between the atoms. Most metals' empty p shells aren't projected on, so their neighbours' counts and shares take in part of that weight.", "The empty d shell of Cs isn't projected on, so the other atoms' shares take in part of that weight.", "These states are calculated without spin–orbit coupling, which would split Cs 5p and Pb 6p.", "The remaining notes are on the crystal's structure and ground state.", "Without spin–orbit coupling, the gap in r²SCAN of a halide of Tl or Pb is typically about 10% too narrow.", "With spin–orbit coupling a gap in r²SCAN is usually too narrow, so it needn't be nearer the real one than the gap without."], "structure": {"cell": {"a": 4.818, "c": 14.928}, "sites": [["Cs", "4e", 0, 0, 0.3535], ["Pb", "2a", 0, 0, 0], ["F", "4c", 0, 0.5, 0], ["F", "4e", 0, 0, 0.1627]], "relaxed_in": "r²SCAN", "starting_structure": "a calculated one, made by putting other elements into a structure from the Materials Project or the Crystallography Open Database and relaxing it with the learned potential PET-OMat"}, "values": {"filled_shells": {"Cs 5p": {"electrons_per_atom": 5.9, "centre_eV": -7.67, "lower_mark_eV": -7.9, "upper_mark_eV": -7.1}, "Pb 6s": {"electrons_per_atom": 1.9, "centre_eV": -5.4, "lower_mark_eV": -8.1, "upper_mark_eV": -0.7}, "Pb 6p": {"electrons_per_atom": 0.7, "centre_eV": -4.39, "lower_mark_eV": -7.1, "upper_mark_eV": -2.8}, "F 2p": {"electrons_per_atom": 5.7, "centre_eV": -3.32, "lower_mark_eV": -4.8, "upper_mark_eV": -2.5}}, "shares_within_0.3_eV_of_the_valence_band_top_percent": {"F 2p": 58, "Pb 6s": 38, "Pb 6p": 2, "the rest": 2}, "shares_within_0.3_eV_of_the_conduction_band_bottom_percent": {"Pb 6p": 73, "F 2p": 2, "the rest": 25}, "shares_of_the_highest_filled_state_percent": {"F 2p": 59, "Pb 6s": 39, "the rest": 2}, "shares_of_the_lowest_empty_state_percent": {"Pb 6p": 70, "F 2p": 1, "the rest": 29}}, "ground_state": {"method": "r²SCAN", "program": "our DFT code", "energy_above_hull_meV_per_atom": 12, "magnetic_order": "none"}, "notes_on_the_results": {"notes": ["The highest energy at which Cs 5p holds most of the states is −7.21 eV, with no empty range between that and the next filled states."]}, "run_times": {"this_property": ["Our DFT code, r²SCAN single point with density of states (7 atoms, 6×6×6 k-mesh, 12×12×12 k-mesh for the density of states): 11 s on 16 vCPUs (Intel Xeon)."]}}